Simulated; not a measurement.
{"formula": "LaSiTe3", "space_group": "P2_1/c", "property": "electronic permittivity and Born charges", "method": {"name": "HSE06 perturbation theory, with the ions held, on the structure from r²SCAN+rVV10", "program": "dft", "known_error": "In our tests of HSE06 on 19 crystals without moments, the electronic permittivity was typically 2% from the measured one, and at worst 35% too low."}, "notes": ["The indices and the reflectance, at normal incidence, hold well below the gap and above the vibrations, and the polarisability is by Clausius and Mossotti's relation. A single permittivity is a mean over directions, and the single index and the reflectance follow from the mean electronic permittivity. The principal indices are listed lowest first, and the birefringence is their spread.", "Tensors have x along a and y in the plane of a and b, and a Born tensor is that of the atom at its site's listed position, with a row for each direction of the field. An element's sites are numbered in the structure's order.", "The structure's stability wasn't tested in HSE06.", "The values leave out spin–orbit coupling.", "The remaining notes are on the crystal's structure and ground state.", "The gap in r²SCAN+rVV10 is typically 20 to 30% too narrow, by our tests.", "With spin–orbit coupling a gap in r²SCAN+rVV10 is usually too narrow, so it needn't be nearer the real one than the gap without."], "caution": "Some of these results are doubtful; see the notes after them.", "structure": {"cell": {"a": 7.375, "b": 8.463, "c": 12.472, "beta": 124.43}, "sites": [["La", "4e", 0.2092, 0.1228, 0.2505], ["Si", "4e", 0.1337, 0.5936, 0.0623], ["Te", "4e", 0.09, 0.1828, 0.9389], ["Te", "4e", 0.2887, 0.6892, 0.9397], ["Te", "4e", 0.4122, 0.0266, 0.777]], "relaxed_in": "r²SCAN+rVV10", "starting_structure": "a calculated one from the Alexandria database"}, "values": {"electronic_permittivity": 8.91, "refractive_index": 2.99, "principal_refractive_indices": [2.958, 2.996, 3.002], "birefringence": 0.044, "reflectance_below_the_gap": 0.248, "electronic_polarisability_Å3_per_formula_unit": 27.8, "electronic_permittivity_tensor": [[8.75, 0, 0.02], [0, 8.97, 0], [0.02, 0, 9.01]], "born_charges_e": [{"site": "La", "mean": 4.1, "tensor": [[4.19, -0.09, -0.19], [0.09, 4.29, -0.09], [0.09, -0.8, 3.83]]}, {"site": "Si", "mean": 1.63, "tensor": [[1.7, -0.46, -0.11], [-0.56, 1.69, -0.49], [-0.24, -0.22, 1.5]]}, {"site": "Te1", "mean": -1.93, "tensor": [[-1.63, -0.01, 0.63], [0.01, -2.31, -0.25], [0.6, -0.11, -1.83]]}, {"site": "Te2", "mean": -1.87, "tensor": [[-1.9, 0.59, -0.15], [0.35, -1.51, -0.07], [-0.21, -0.3, -2.21]]}, {"site": "Te3", "mean": -1.93, "tensor": [[-2.36, 0.5, -0.19], [0.73, -2.15, -0.18], [-0.24, -0.29, -1.29]]}]}, "ground_state": {"method": "r²SCAN+rVV10", "program": "dft", "energy_above_hull_meV_per_atom": 1, "magnetic_order": "none"}, "notes_on_the_results": {"notes": ["Those differ slightly, which adds to the error of any difference between the runs, and can by itself fail a check.", "The field's first k-mesh was too coarse, so HSE06's response is from a finer one."]}, "run_times": {"this_property": ["HSE06 single point (20 atoms, 8 k-points): 75 s on 16 vCPUs (Intel Xeon).", "HSE06 DFPT permittivity and Born charges with their ground state (20 atoms, 8 k-points): 34 min on 32 vCPUs (Intel Xeon).", "r²SCAN DFPT permittivity and Born charges with their ground state (20 atoms, 8 k-points): 2.3 min on 16 vCPUs (Intel Xeon).", "r²SCAN DFPT permittivity and Born charges with their ground state (20 atoms, 24 k-points, further k-points of its own for the field's response): 6 s on one H100 GPU.", "HSE06 DFPT permittivity and Born charges with their ground state (20 atoms, 36 k-points, further k-points of its own for the field's response): 5.8 min on 32 vCPUs (Intel Xeon).", "Together these used 22 vCPU-hours and 6 s of an H100."]}}